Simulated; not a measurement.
{"formula": "Ti6RuAl", "space_group": "C2/m", "property": "relaxed structure and formation energy", "method": {"name": "r²SCAN", "program": "dft", "known_error": "On alloys and other crystals with few anions or none in our tests, it missed measured formation enthalpies by 0.05 eV per atom and volumes by 1.5% on average. Its competing phases and elements may have used any of our builds. Put on one zero, their energies agreed within 0.13 meV per atom in nine of ten, but about one magnetic run in fifty ended in another state."}, "notes": ["A learned potential took the relaxation's first steps, and DFT finished it. No distortion of lower symmetry was looked for, except any that an order of spins or orbitals brings, so the crystal may be unstable against one.", "The hull is built from a list of measured and predicted phases of these elements, in the same method. Most of those were relaxed by a learned potential and then loosely by DFT, which in a few left the potential's cell as it was.", "In our tests the cohesive energies of 22 transition metals missed by 0.4 eV per atom on average, and a compound carries its elements' errors in proportion.", "The states at the Fermi level are averaged over about 0.1 eV.", "A label such as Ti1 counts that element's sites, in the structure's order.", "The formation energy is relative to ω-Ti (lower in r²SCAN than its usual form), hcp Ru and fcc Al.", "Our list of phases has no other structure of this formula, so none was compared."], "values": {"formation_energy_eV_per_atom": -0.294, "energy_above_hull_meV_per_atom": 70, "cohesive_energy_eV_per_atom": 5.04, "band_gap_eV": 0.0, "states_at_fermi_level_per_eV_per_atom": 0.92, "unenhanced_sommerfeld_coefficient_mJ_per_K2_per_mol_of_atoms": 2.18, "density_g_per_cm3": 5.32, "volume_Å3_per_atom": 16.2, "magnetic_order": "none", "dimensions_of_bonding": 3, "is_polar": false, "nearest_neighbours_Å": {"Ti–Ru": 2.5, "Ru–Al": 2.77}, "neighbours": {"Ti1": "1 Ru at 2.50 Å, 8 Ti at 2.71 to 2.95 Å and 2 Al at 2.92 and 3.07 Å", "Ti2": "2 Ru at 2.59 and 3.35 Å, 9 Ti at 2.71 to 3.25 Å and 2 Al at 2.96 and 3.02 Å", "Ru": "12 Ti (6 at 2.50 to 2.59 and 6 at 3.35 to 3.44 Å) and 2 Al at 2.77 Å", "Al": "2 Ru at 2.77 Å and 12 Ti at 2.92 to 3.07 Å"}, "lowest_mixture_of_other_formulas": [{"formula": "Ti3Al", "space_group": "P6_3/mmc", "share_of_atoms": 0.5, "formation_energy_eV_per_atom": -0.296, "structure_is_from": "the Materials Project"}, {"formula": "Ti4Ru", "space_group": "R-3m", "share_of_atoms": 0.375, "formation_energy_eV_per_atom": -0.348, "structure_is_by_analogy": true}, {"formula": "Ti3Ru2", "space_group": "I4/mmm", "share_of_atoms": 0.125, "formation_energy_eV_per_atom": -0.688, "structure_is_from": "our own calculations"}], "energy_above_that_mixture_meV_per_atom": 70}, "structure": {"cell": {"a": 5.535, "b": 8.979, "c": 5.285, "beta": 99.17}, "sites": [["Ti", "4i", 0.243, 0, 0.441], ["Ti", "8j", 0.1319, 0.2243, 0.7469], ["Ru", "2a", 0, 0, 0], ["Al", "2b", 0, 0.5, 0]], "relaxed_in": "r²SCAN", "before_relaxation": {"source": "a calculated one from the Alexandria database", "space_group": "C2/m", "cell": {"a": 5.531, "b": 9.025, "c": 5.28, "beta": 98.99}, "sites": [["Ti", "4i", 0.2428, 0, 0.4448], ["Ti", "8j", 0.1308, 0.2267, 0.746], ["Ru", "2a", 0, 0, 0], ["Al", "2b", 0, 0.5, 0]]}}, "notes_on_the_results": {"notes": ["No lower state came from starting with parallel or opposed spins."]}, "run_times": {"relaxation_and_ground_state": ["The learned potential PET-MAD, first guess at the structure, which DFT may not use (8 atoms): 9 s on 4 vCPUs (AMD EPYC).", "r²SCAN single point, 13 runs (8 atoms): from 11 s (240 k-points, light settings) to 54 s (240 k-points, spin-polarised, light settings) on 4 vCPUs (AMD EPYC), summing to 5.9 min.", "r²SCAN single point, 4 runs: from 12 s (8 atoms, 672 k-points) to 27 s (16 atoms, 144 k-points, spin-polarised, light settings) on 16 vCPUs, summing to 70 s.", "r²SCAN relaxation (8 atoms, 288 k-points, 7 steps): 14 s on 16 vCPUs (AMD EPYC).", "r²SCAN single point with band energies (8 atoms, 336 k-points, bands at 491 k-points): 18 s on 16 vCPUs (AMD EPYC).", "Together these used 51 vCPU-minutes."]}}